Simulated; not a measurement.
{"film": "silicon-rich hydrogenated amorphous silicon nitride (SiN:H) with 13% H", "guest": "Ir", "charge": "0", "method": "Plane-wave PAW DFT in our DFT code, at Γ, in fixed periodic cells with one added atom of the guest. Many starts were proposed by a learned potential, and r²SCAN found every structure here, with a cutoff of 330 eV, coarse grids and a held total spin. Energies are single points at those structures, with a free spin and the program's search for lower electronic states, in r²SCAN, r²SCAN+rVV10 and PBEsol at 570 eV, and in HSE06 and DD-PBE0 at 510 eV. (The cutoffs are smooth, and the program's warnings quote their upper ends, 10% higher.) Another method may prefer another site, spin or path than r²SCAN's. DD-PBE0 is PBE0 with 1/ε∞ of exact exchange, here 0.25. A full shell with a wide gap was tested for a magnetic state only in r²SCAN. There is no spin–orbit coupling, and no thermal or zero-point term. A cell's highest filled and lowest empty Kohn–Sham levels are given where they lie at the guest, shifted for its images, which can put them outside the gap.", "cells": "The film is modelled by 5 periodic cells, with no surface, which were chosen from 12 for a low energy and a wide gap. Each was built from chosen groups, with no dangling bond, by Wooten, Winer and Weaire's bond switching on our own rough springs, at a chosen 2.6 g/cm³, so its chemistry is assumed, and a deposited film has more defects. The learned potential PET-MAD-S 1.6 then relaxed each, with or without a brief anneal, and kept whichever of 50 or more local disturbances lowered it, and r²SCAN+rVV10 relaxed it to zero stress. This record uses 2 of them.", "check_against_measurements": "This film and charge haven't been checked. In the method's main check, which it missed, singly charged ions' barriers in SiO₂ and As₂Se₃ were about a quarter too low. Six looser comparisons were from 56% too low to 31% too high, and four disputed or doubtful measurements were missed by factors of 2 to 9.", "known_errors": "Cells' barriers scatter by a median 21% of their mean. A missed chain leaves a barrier too high, and a missed site too low. Searched twice as hard from another seed, 11 barriers under 2.8 eV moved by a mean of 7% (37% at worst). Higher ones are usually too high: 11 moved by a mean of 12% (39% at worst), mostly downwards. The RPA, at r²SCAN's structures, differed from 113 full shells' barriers by a mean of 4%, and VASP's r²SCAN from 14 barriers by 1%. In cells four times as large, 9 barriers at charge +1 moved by a mean of 1.4%, and 3 other saddles weren't found again. Real films have rarer and deeper traps, and other defects, than a few small cells do.", "film_alone": {"atoms_in_a_cell": {"Si": 52, "N": 56, "H": 16}, "density_g_per_cm3": 2.63, "r²SCAN_permittivity_at_Γ_as_a_median_of_three_cells": {"static": 7.06, "optical": 4.07}, "gap_at_Γ_eV": {"r²SCAN": 2.62, "r²SCAN+rVV10": 2.59, "PBEsol": 2.21, "HSE06": 3.29, "DD-PBE0": 4.03}, "flaws_summed_over_these_cells": {"Si with 3 bonds": 2}}, "definitions": "A cell's barrier is the highest top on the lowest chain of hops found that takes the guest from its lowest site to a site at least 10 Å away, and counts from the lowest site. The search, in r²SCAN, pulled the guest from the low sites in many directions, ran elastic bands between some of them, converged the saddles that mattered, and relaxed to both sides of each. The other methods were run only at the first site and r²SCAN's one or two highest tops, so they can miss their own highest. It's that atom's own barrier, with no field and no other defect. The charge is the whole cell's, and the barrier has no correction for its images. The film's strain energy is that of its atoms as they stand, with the guest taken away, over the untouched film. Its lasting change compares the last site with the first, each emptied and relaxed. Two of the film's atoms count as bonded up to 0.33 Å over their covalent radii's sum, unless both are Si, Ge, B or P and they share two or more N, O or C neighbours. A bond is listed as broken or made only if their distance also changes by over 0.5 Å, and a metal's contacts with metals, Si or Ge aren't listed.", "this_charge's_mean_energy_over_the_stablest_at_mid-gap_eV": {"r²SCAN": 0.25, "HSE06": 0.24}, "mean_barrier_eV": {"r²SCAN": 4.24, "r²SCAN+rVV10": 4.22, "PBEsol": 3.92, "HSE06": 4.33, "DD-PBE0": 4.36}, "methods_spread_percent_of_r²SCAN's": 10, "methods_agree_on_the_cells'_order": true, "rates": {"about": "log₁₀ of the rate a second of such a move, from each method's mean barrier, with an assumed prefactor of 10¹³ a second, no field, and the film and the charge unchanged. An error of 0.2 eV is 1.5 powers of ten at 400 °C.", "100 °C": {"r²SCAN": -44.3, "r²SCAN+rVV10": -44.0, "PBEsol": -39.9, "HSE06": -45.5, "DD-PBE0": -45.9, "r²SCAN's_slowest_and_fastest_cells": [-44.6, -44.0]}, "400 °C": {"r²SCAN": -18.7, "r²SCAN+rVV10": -18.6, "PBEsol": -16.3, "HSE06": -19.4, "DD-PBE0": -19.6, "r²SCAN's_slowest_and_fastest_cells": [-18.9, -18.6]}}, "by_cell": {"cell 1": {"search": "9 paths that a learned potential proposed, 625 pulls (179 of them drawing together atoms of the film that had lost a bond) and 22 bands met 281 sites and 55 converged saddles, in 25,269 force calls, of which the last 7,296 gained little or nothing.", "barrier_eV": {"r²SCAN": 4.26, "r²SCAN+rVV10": 4.24, "PBEsol": 4.02, "HSE06": 4.48, "DD-PBE0": 4.51}, "r²SCAN": {"lowest_site": {"film's_bonds_changed": {"broken": {"Si–Si": 2, "Si–N": 2}, "made": {"Si–N": 1}}, "neighbours_Å": "Si 2.18, Si 2.30, N 2.32, Si 2.33, Si 2.35, N 2.35, Si 2.62", "cell's_moment_μB": 1.0, "guest's_Hirshfeld_moment_μB": 0.19, "highest_filled_level": {"over_the_film's_valence_edge_eV": 0.62, "share_on_the_guest": 0.15}, "lowest_empty_level": {"over_the_film's_valence_edge_eV": 1.35, "share_on_the_guest": 0.17}, "film's_strain_energy_eV": 5.13, "atoms_within_3.6_Å_of_the_guest_xyz": "Si 0.81 -0.95 1.79; Si -0.24 1.97 1.17; N -2.07 -0.96 0.43; Si 0.03 -1.38 -1.87; Si 2.17 -0.07 -0.91; N -0.66 1.58 -1.62; Si 0.83 2.30 -0.93; N 1.84 -1.40 -2.02; Si -2.23 1.99 -0.86; Si -1.75 -2.06 1.65; N 2.26 1.55 -1.64; N -0.41 -1.59 2.79; Si -3.22 0.31 0.42; N -0.90 -0.59 -3.15; N -1.60 2.90 0.50; Si -0.49 1.07 -3.27; N -0.61 -2.98 -1.75; N 2.38 -0.98 2.42"}, "highest_top": {"distance_from_the_lowest_site_Å": 4.3, "film's_bonds_changed_since_then": {"broken": {"Si–H": 1, "Si–N": 1}, "made": {"Si–N": 2, "Si–Si": 1}}, "neighbours_Å": "H 1.52, H 1.80, Si 2.25, Si 2.26", "cell's_moment_μB": 1.0, "guest's_Hirshfeld_moment_μB": 0.04, "film's_strain_energy_eV": 7.13, "atoms_within_3.6_Å_of_the_guest_xyz": "H -0.04 0.26 1.50; H 0.58 1.59 -0.59; Si -2.19 -0.51 0.10; Si 0.29 -2.22 0.36; Si 0.82 2.86 0.33; N 0.47 -2.67 -1.32; H 2.20 -0.78 -2.08; H 1.63 -2.57 0.91; N -1.18 -0.66 -2.89; N -3.02 0.56 1.14; Si -0.94 -2.28 -2.29; Si -2.66 0.07 -2.08; N 0.22 2.80 1.97; H 2.10 1.09 -2.58; N 1.51 0.46 3.20; N -0.89 -3.27 1.17; N -2.19 2.78 -0.63"}, "hops": [{"top_eV": 3.92, "top_is": "the highest point of a pull or a band, as no saddle converged", "neighbours_at_the_top_Å": "H 1.61, Si 2.21, Si 2.23, Si 2.26, Si 2.42, Si 3.10", "next_site_eV": 1.97, "neighbours_there_Å": "H 1.63, Si 2.27, Si 2.28, Si 2.29, N 2.35, Si 2.37, Si 2.37", "guest_moves_Å": 2.4, "film's_largest_move_Å": 1.6, "lesser_sites_passed": 1}, {"top_eV": 4.26, "neighbours_at_the_top_Å": "H 1.52, H 1.80, Si 2.25, Si 2.26", "next_site_eV": 1.67, "neighbours_there_Å": "H 1.56, H 1.58, N 2.32, Si 2.35, Si 2.40, Si 2.60", "guest_moves_Å": 2.2, "film's_largest_move_Å": 2.1, "lesser_sites_passed": 4}, {"top_eV": 4.15, "neighbours_at_the_top_Å": "H 1.87, N 2.12, Si 2.35, Si 2.51, N 2.62, N 2.64", "next_site_eV": 2.38, "neighbours_there_Å": "H 1.61, N 2.10, Si 2.27", "guest_moves_Å": 7.0, "film's_largest_move_Å": 2.2, "lesser_sites_passed": 10}, {"top_eV": 3.94, "neighbours_at_the_top_Å": "H 1.93, N 2.06, Si 2.16, N 2.54, Si 2.88", "next_site_eV": 2.34, "neighbours_there_Å": "Si 2.18, Si 2.21, Si 2.35, Si 2.42, Si 3.05", "guest_moves_Å": 3.4, "film's_largest_move_Å": 3.3, "lesser_sites_passed": 4}, {"top_eV": 3.84, "neighbours_at_the_top_Å": "H 1.73, Si 2.17, Si 2.30, Si 2.33", "next_site_eV": 2.27, "neighbours_there_Å": "H 1.60, H 1.71, N 2.15, Si 2.31, Si 2.34, Si 2.41, Si 2.99", "guest_moves_Å": 2.7, "film's_largest_move_Å": 1.6, "lesser_sites_passed": 3}, {"top_eV": 4.16, "neighbours_at_the_top_Å": "H 1.58, H 1.94, N 2.17, Si 2.25, Si 2.31, Si 2.54, N 2.63", "next_site_eV": 2.84, "neighbours_there_Å": "H 1.59, Si 2.29, N 2.32, Si 2.39, Si 2.40, Si 2.61, N 2.64", "guest_moves_Å": 4.2, "film's_largest_move_Å": 3.1, "lesser_sites_passed": 7}], "film's_bonds_changed_at_the_end": {"broken": {"Si–N": 1, "Si–H": 1, "Si–Si": 1}, "made": {"Si–Si": 2, "Si–N": 2}}, "lasting_change_in_the_film_eV": 0.72}}, "cell 2": {"search": "8 paths that a learned potential proposed, 585 pulls (237 of them drawing together atoms of the film that had lost a bond) and 18 bands met 285 sites and 37 converged saddles, in 25,326 force calls, of which the last 7,611 gained little or nothing.", "barrier_eV": {"r²SCAN": 4.22, "r²SCAN+rVV10": 4.19, "PBEsol": 3.82, "HSE06": 4.19, "DD-PBE0": 4.2}, "r²SCAN": {"lowest_site": {"film's_bonds_changed": {"broken": {"Si–Si": 1, "Si–N": 1}}, "neighbours_Å": "H 1.73, N 2.16, Si 2.25, Si 2.32, Si 2.34, Si 2.56", "cell's_moment_μB": 1.0, "guest's_Hirshfeld_moment_μB": 0.18, "highest_filled_level": {"over_the_film's_valence_edge_eV": 0.34, "share_on_the_guest": 0.14}, "lowest_empty_level": {"over_the_film's_valence_edge_eV": 1.46, "share_on_the_guest": 0.17}, "film's_strain_energy_eV": 4.09, "atoms_within_3.6_Å_of_the_guest_xyz": "H -1.09 0.53 -1.23; N 1.53 1.06 -1.09; Si 1.54 -1.49 0.69; Si -1.95 -0.91 -0.71; Si -0.84 -1.47 1.59; Si -0.49 1.81 1.39; Si 0.42 -2.07 -1.46; Si 2.07 2.22 0.04; N 0.49 -2.58 1.55; Si 1.39 0.52 -2.71; N 1.14 2.44 1.53; N -1.38 -2.37 -1.45; H -1.31 2.78 0.62; N 0.87 -1.17 -2.87"}, "highest_top": {"distance_from_the_lowest_site_Å": 9.4, "film's_bonds_changed_since_then": {"broken": {"Si–H": 1, "Si–N": 1}, "made": {"Si–Si": 1, "Si–N": 2, "Si–H": 1}}, "neighbours_Å": "H 1.72, H 1.78, N 1.98, Si 2.23, N 2.63, Si 2.88", "cell's_moment_μB": 1.0, "guest's_Hirshfeld_moment_μB": 0.55, "highest_filled_level": {"over_the_film's_valence_edge_eV": 0.7, "share_on_the_guest": 0.51}, "lowest_empty_level": {"over_the_film's_valence_edge_eV": 1.81, "share_on_the_guest": 0.4}, "film's_strain_energy_eV": 3.18, "atoms_within_3.6_Å_of_the_guest_xyz": "H -0.71 -1.02 -1.19; H 0.95 1.42 -0.49; N 1.59 -0.26 1.15; Si 0.50 0.21 -2.16; N -2.02 1.68 0.04; N -1.30 -2.33 0.61; Si 2.46 -1.37 0.25; Si -2.44 0.64 1.39; Si -2.37 0.84 -1.46; N -1.02 1.04 -2.52; Si 1.77 0.96 2.27; Si -1.92 -2.07 -1.19; N 1.51 -2.75 -0.41; Si 1.62 2.75 -0.09; Si -2.00 -1.55 1.96; Si 0.13 -3.31 0.58; N -3.10 -0.73 -1.12; N 2.19 0.74 -2.47; Si -1.10 1.57 2.96; N 1.83 2.56 1.61"}, "hops": [{"top_eV": 1.92, "neighbours_at_the_top_Å": "H 1.65, H 1.72, H 2.10, Si 2.19, Si 2.26, Si 2.26", "next_site_eV": 0.97, "neighbours_there_Å": "H 1.56, H 1.62, Si 2.31, N 2.33, Si 2.34, Si 2.42, Si 2.43", "guest_moves_Å": 2.4, "film's_largest_move_Å": 1.7, "lesser_sites_passed": 2}, {"top_eV": 3.13, "neighbours_at_the_top_Å": "N 2.15, Si 2.19, Si 2.19, Si 2.55", "next_site_eV": 1.82, "neighbours_there_Å": "Si 2.30, Si 2.31, Si 2.31, Si 2.35, N 2.43, Si 2.56, N 2.62, Si 2.65", "guest_moves_Å": 3.5, "film's_largest_move_Å": 1.1, "lesser_sites_passed": 1}, {"top_eV": 3.81, "neighbours_at_the_top_Å": "Si 2.21, Si 2.26, N 2.26, Si 2.27, N 2.30, N 2.67", "next_site_eV": 2.68, "neighbours_there_Å": "N 2.03, N 2.15, Si 2.26, Si 2.27, Si 2.35", "guest_moves_Å": 2.2, "film's_largest_move_Å": 0.7, "lesser_sites_passed": 1}, {"top_eV": 3.84, "neighbours_at_the_top_Å": "N 2.22, Si 2.25, N 2.41, Si 2.42, N 2.48, Si 2.77, Si 3.01", "next_site_eV": 1.37, "neighbours_there_Å": "N 2.05, Si 2.12, Si 2.32", "guest_moves_Å": 2.5, "film's_largest_move_Å": 0.7}, {"top_eV": 3.98, "neighbours_at_the_top_Å": "H 1.66, H 1.78, N 2.09, Si 2.27, Si 2.38, Si 2.70", "next_site_eV": 2.66, "neighbours_there_Å": "H 1.98, N 2.03, H 2.06, N 2.19, Si 2.28, Si 2.46, Si 2.55", "guest_moves_Å": 4.3, "film's_largest_move_Å": 0.7, "lesser_sites_passed": 5}, {"top_eV": 4.22, "neighbours_at_the_top_Å": "H 1.72, H 1.78, N 1.98, Si 2.23, N 2.63, Si 2.88", "next_site_eV": 3.36, "neighbours_there_Å": "N 2.11, N 2.16, Si 2.33, Si 2.38, Si 2.39, N 2.68, Si 2.86, Si 3.11", "guest_moves_Å": 1.7, "film's_largest_move_Å": 1.7, "lesser_sites_passed": 6}], "film's_bonds_changed_at_the_end": {"broken": {"Si–N": 2, "Si–Si": 1}, "made": {"Si–Si": 1, "Si–N": 2, "Si–H": 1}}, "lasting_change_in_the_film_eV": 2.84}}}, "doubts": ["Some of these results are doubtful; see the notes after them."], "notes_on_the_results": {"doubts": ["In the single step over the highest top in cell 1, one of the film's atoms moves 0.8 Å, and the guest only 0.2 Å. That may be what frees the guest, or a lower chain may avoid it.", "In cell 2 the guest leaves the film damaged, so a lower way probably exists, which may be a collective one."]}, "run_times": ["further relaxations at one charge, in r²SCAN at the searches' cutoff, in our DFT code, 2 runs (125 atoms): 123 to 126 s each on one H100.", "a stretch of the search for hops, in r²SCAN at the searches' cutoff, in our DFT code, 4 runs (125 atoms): 739 to 4,000 s each on one H100.", "searches for saddles and their ends with a learned potential, and not DFT, 4 runs (125 atoms): 263 to 522 s each on one shared H100.", "saddles from proposed paths, in r²SCAN at the searches' cutoff, in our DFT code, 2 runs (125 atoms): 311 to 352 s each on one H100.", "single points in r²SCAN, with the search for lower states, in our DFT code, 8 runs (124 to 125 atoms): 44 to 614 s each on 8 vCPUs (AMD EPYC 9755).", "single points in r²SCAN, then r²SCAN+rVV10, then PBEsol, with the search for lower states, in our DFT code, 5 runs (125 atoms): 161 to 228 s each on 8 vCPUs (AMD EPYC 9755).", "single points in HSE06, then DD-PBE0, with the search for lower states, in our DFT code, 5 runs (125 atoms): 22 to 31 s each on one H100.", "relaxations of the film with the guest taken out, in r²SCAN at the searches' cutoff, in our DFT code, 2 runs (124 atoms): 236 to 258 s each on 4 vCPUs (AMD EPYC 9755).", "bands that could complete a lower chain, in r²SCAN at the searches' cutoff, in our DFT code (125 atoms): 82 s on one H100."]}